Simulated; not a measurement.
{"material": "amorphous Hf₀.₆Si₀.₄O₂ on monolayer WSe₂", "family": "amorphous insulators on monolayer channels", "design": {"channel": "WSe2", "host": "Hf", "guest": "Si", "share": 0.4, "nitrogen": 0}, "what": "one periodic stack of amorphous Hf₀.₆Si₀.₄O₂ and monolayer WSe₂, with two interfaces", "formula": "Hf25W12H8O88Se24Si17", "method": "A stack is periodic, with one perfect trigonal prismatic sheet of 12 formula units between the two faces of a film of the insulator. The film was melted and quenched alone by the learned potential PET-MAD, with every mass set to 25 u, and four hydrogens on each face, which extra anions balance (two H₂O in an oxide). Restraints kept it within 21 Å, the anions apart, and each hydrogen on an anion near its face. That potential, with D3's dispersion, laid the sheet on the film and set the stack's height. Then r²SCAN+rVV10 relaxed its atoms for up to about eight steps at Γ, and r²SCAN at one other k-point lined up the sheet and the film's middle by the potentials at their atoms. The insulator's edges are medians over 6 cells of the glass alone, which PET-MAD quenched and r²SCAN relaxed. They are from PBE0 with 1/ε∞ of exact exchange, in one snapshot of PET-MAD's zero-point and 300 K vibrations. The sheet is cut from the 2H crystal, as r²SCAN+rVV10 relaxes that. Its edges are the free sheet's in HSE06, each moved as spin–orbit coupling moves r²SCAN's. The code is our DFT code, but for the crystal, the spin–orbit shifts and the glass's ε∞, which are VASP's.", "check_against_measurements": {"summary": "This method failed its check, against 20 barriers for holes by photoemission on MoS₂ and WS₂ of one or more layers. A change of insulator was 1.31 eV off (root mean square), where 0.5 was allowed and predicting no change gives 1.28. The values were 1.0 eV off, and the worst, one each of TiO₂ and ZnO, 2.5 eV. Three changes of channel on silica were 0.95 eV off, against 0.57. Six conduction edges by internal photoemission were from 0.4 eV too low to 1.4 eV too high. These figures are from before hydrogen was tethered to the anions in the melt. The channel's gap, which the barrier for electrons subtracts, is unchecked, as are the density, the permittivity and the bonds.", "properties": {}}, "caveats": ["The barriers rest on the dipoles of the film's faces, which the potential and the assumed amount of hydrogen set, and the standard errors leave that out. The potential feels no long-range field, and nothing keeps a film unpolarised. So a stack's barriers are for the film's middle, between faces whose own can differ by 2 eV. An insulator that is grown on a sheet may meet it quite differently, and its screening of the sheet's gap isn't included.", "A stack has a gap if r²SCAN gives it over 0.3 eV at its one k-point. The others are averaged in, and the mean is unsound if they are the majority.", "By our own rule, a cell is partly crystallised if its cations' strongest Bragg peak is over half a perfect crystal's. Glassy ones have 0.15 to 0.4 of it, and some lie between.", "The hybrid's gaps of these glasses can miss those of real films by about 2 eV either way. Silica's is 9.9 eV against a measured 8.9 (Afanas'ev and Stesmans, 2000).", "The quick quench leaves defects in some films, such as molecules of water, or silicon with under four anions."], "this_stack": {"electron_barrier_ev": 1.617, "hole_barrier_ev": 3.995, "r2scan_gap_at_one_k_point_ev": 2.295}, "mean_of_all_stacks": {"electron_barrier_ev": 1.664, "hole_barrier_ev": 3.944, "percent_with_a_gap": 100.0}, "partly_crystallised": false, "strongest_bragg_peak_of_the_cations": 0.204, "closest_pair_across_without_hydrogen": {"atoms": "Se–O", "angstrom": 3.1}, "hydrogens_on_no_anion": 0, "oxygens_with_two_or_more_hydrogens": 0, "silicons_with_under_four_anions": 0, "quench_ps": 14.1, "structure_from_learned_potential": {"lattice_angstrom": [[11.424, 0.0, 0.0], [-5.712, 9.894, 0.0], [0.0, 0.0, 28.008]], "sites_fractional": [["W", 0.1685, 0.6608, 0.0568], ["Se", 0.8351, 0.3278, 0.9969], ["Se", 0.835, 0.3286, 0.1151], ["W", 0.3378, 0.9951, 0.0578], ["Se", 0.0026, 0.6618, 0.9974], ["Se", 0.0015, 0.6598, 0.1162], ["W", 0.1696, 0.1619, 0.0571], ["Se", 0.8363, 0.8276, 0.9975], ["Se", 0.8348, 0.8277, 0.1162], ["W", 0.3359, 0.4943, 0.0567], ["Se", 0.0028, 0.1604, 0.9974], ["Se", 0.0017, 0.1612, 0.1156], ["W", 0.5028, 0.8278, 0.0569], ["Se", 0.1692, 0.4945, 0.9973], ["Se", 0.1675, 0.4928, 0.1154], ["W", 0.5023, 0.3279, 0.0568], ["Se", 0.1711, 0.9939, 0.9996], ["Se", 0.1687, 0.9944, 0.1166], ["W", 0.6687, 0.661, 0.0567], ["Se", 0.3354, 0.3275, 0.9975], ["Se", 0.3357, 0.3283, 0.1163], ["W", 0.8353, 0.994, 0.0566], ["Se", 0.5024, 0.6611, 0.9973], ["Se", 0.502, 0.6608, 0.1161], ["W", 0.6684, 0.1613, 0.0564], ["Se", 0.336, 0.8281, 0.9979], ["Se", 0.3357, 0.8267, 0.1163], ["W", 0.8349, 0.4949, 0.0562], ["Se", 0.5016, 0.1609, 0.9974], ["Se", 0.5038, 0.1626, 0.1166], ["W", 0.0013, 0.8265, 0.0573], ["Se", 0.668, 0.4944, 0.997], ["Se", 0.669, 0.4947, 0.1161], ["W", 0.0014, 0.3273, 0.0562], ["Se", 0.6689, 0.9941, 0.9972], ["Se", 0.6696, 0.9954, 0.1159], ["O", 0.2518, 0.6097, 0.6826], ["Hf", 0.1689, 0.009, 0.743], ["Hf", 0.2075, 0.8007, 0.5847], ["O", 0.8207, 0.1574, 0.7662], ["O", 0.5254, 0.7819, 0.8345], ["O", 0.3236, 0.969, 0.7293], ["O", 0.2979, 0.5096, 0.2979], ["O", 0.8279, 0.8335, 0.5833], ["Hf", 0.398, 0.0553, 0.6579], ["O", 0.4619, 0.0946, 0.3048], ["Hf", 0.9283, 0.2846, 0.4175], ["O", 0.8151, 0.0804, 0.6692], ["O", 0.06, 0.9962, 0.8063], ["Hf", 0.3513, 0.8071, 0.7125], ["O", 0.0362, 0.2092, 0.3845], ["O", 0.1743, 0.1836, 0.5079], ["O", 0.389, 0.4805, 0.6441], ["O", 0.1694, 0.4381, 0.5556], ["O", 0.9949, 0.6083, 0.6845], ["Si", 0.8708, 0.2676, 0.2654], ["O", 0.34, 0.5773, 0.4766], ["Si", 0.9708, 0.8917, 0.6108], ["Si", 0.5871, 0.7416, 0.4021], ["Hf", 0.1735, 0.3403, 0.3343], ["O", 0.9878, 0.8813, 0.396], ["Hf", 0.9903, 0.515, 0.3238], ["O", 0.4731, 0.3563, 0.8374], ["Si", 0.2051, 0.7973, 0.466], ["O", 0.6195, 0.1744, 0.582], ["O", 0.7879, 0.604, 0.7177], ["Si", 0.8782, 0.3226, 0.7588], ["O", 0.5443, 0.9341, 0.7549], ["O", 0.7227, 0.8294, 0.3729], ["Si", 0.7005, 0.7024, 0.5611], ["Hf", 0.0116, 0.1709, 0.6658], ["O", 0.4953, 0.1264, 0.4091], ["O", 0.5918, 0.7421, 0.5427], ["Hf", 0.8911, 0.0242, 0.7803], ["O", 0.7497, 0.406, 0.637], ["O", 0.2964, 0.6112, 0.2151], ["O", 0.0517, 0.3861, 0.4721], ["O", 0.0964, 0.7319, 0.4235], ["O", 0.7341, 0.2287, 0.4505], ["O", 0.1073, 0.4747, 0.3759], ["Si", 0.4975, 0.0821, 0.5437], ["O", 0.0172, 0.0652, 0.7242], ["O", 0.7703, 0.3679, 0.7745], ["Hf", 0.3596, 0.3176, 0.6958], ["O", 0.2332, 0.9388, 0.4857], ["O", 0.0739, 0.8595, 0.5814], ["O", 0.9143, 0.2543, 0.2107], ["O", 0.4001, 0.3589, 0.4625], ["O", 0.857, 0.402, 0.2737], ["O", 0.3535, 0.7177, 0.5773], ["O", 0.2949, 0.2099, 0.7669], ["Hf", 0.667, 0.081, 0.7051], ["O", 0.9443, 0.1026, 0.8454], ["Hf", 0.2594, 0.542, 0.6168], ["O", 0.5029, 0.3504, 0.3775], ["O", 0.2668, 0.2247, 0.3156], ["O", 0.0406, 0.8098, 0.7424], ["O", 0.2104, 0.9157, 0.3543], ["Hf", 0.658, 0.3192, 0.4062], ["O", 0.0293, 0.0526, 0.6201], ["O", 0.1632, 0.6328, 0.2912], ["O", 0.5868, 0.8289, 0.4502], ["O", 0.1676, 0.6994, 0.5138], ["O", 0.3081, 0.4361, 0.7978], ["O", 0.7179, 0.8569, 0.7723], ["O", 0.4001, 0.4262, 0.5562], ["O", 0.4304, 0.7973, 0.2799], ["Hf", 0.9529, 0.4523, 0.6446], ["O", 0.051, 0.9963, 0.9029], ["Si", 0.4808, 0.4485, 0.6052], ["O", 0.751, 0.6511, 0.5157], ["O", 0.5927, 0.9874, 0.3673], ["O", 0.3752, 0.9988, 0.5829], ["Hf", 0.4531, 0.7617, 0.5116], ["O", 0.6294, 0.5822, 0.6012], ["Hf", 0.6947, 0.4049, 0.7135], ["Hf", 0.0326, 0.4922, 0.5274], ["Si", 0.7535, 0.5157, 0.5022], ["Hf", 0.6131, 0.026, 0.4349], ["O", 0.0061, 0.314, 0.2994], ["Si", 0.9405, 0.7094, 0.7018], ["Si", 0.7202, 0.3363, 0.5838], ["O", 0.9744, 0.6729, 0.3438], ["O", 0.9415, 0.8102, 0.6606], ["Si", 0.4513, 0.4338, 0.411], ["Si", 0.0652, 0.8044, 0.377], ["O", 0.4396, 0.6871, 0.7453], ["Hf", 0.284, 0.6016, 0.4101], ["O", 0.5049, 0.9488, 0.6668], ["Si", 0.5579, 0.8074, 0.7778], ["O", 0.5287, 0.4014, 0.7308], ["O", 0.6817, 0.454, 0.4522], ["O", 0.227, 0.6886, 0.7702], ["O", 0.8133, 0.0747, 0.4247], ["O", 0.5649, 0.5932, 0.4163], ["O", 0.2186, 0.2217, 0.8557], ["O", 0.8756, 0.3667, 0.5739], ["Hf", 0.2965, 0.1372, 0.475], ["Hf", 0.2306, 0.504, 0.7495], ["O", 0.4673, 0.3162, 0.6325], ["O", 0.4469, 0.7063, 0.3745], ["Hf", 0.2611, 0.3796, 0.5073], ["Si", 0.3029, 0.6426, 0.2729], ["Hf", 0.9061, 0.9916, 0.3798], ["Si", 0.3271, 0.31, 0.8137], ["O", 0.6751, 0.41, 0.546], ["O", 0.8483, 0.3169, 0.7003], ["O", 0.0662, 0.3625, 0.6398], ["O", 0.244, 0.1309, 0.4094], ["O", 0.7354, 0.1247, 0.2762], ["O", 0.5246, 0.9751, 0.5117], ["O", 0.3364, 0.789, 0.4465], ["O", 0.2616, 0.1162, 0.6791], ["Si", 0.0739, 0.0838, 0.855], ["Hf", 0.3478, 0.1111, 0.3573], ["O", 0.9418, 0.027, 0.3117], ["Hf", 0.5514, 0.9902, 0.3011], ["O", 0.9027, 0.5368, 0.4995], ["O", 0.8398, 0.3704, 0.3752], ["O", 0.0356, 0.4119, 0.7701], ["O", 0.2534, 0.8428, 0.6532], ["O", 0.3128, 0.434, 0.3917], ["O", 0.0941, 0.5927, 0.5976], ["O", 0.5737, 0.19, 0.6931], ["O", 0.4674, 0.1745, 0.5099], ["O", 0.1966, 0.3384, 0.7086], ["H", 0.3141, 0.2539, 0.2856], ["H", 0.3257, 0.6907, 0.1959], ["H", 0.9986, 0.3313, 0.2013], ["H", 0.8981, 0.9623, 0.2868], ["H", 0.13, 0.0105, 0.9201], ["H", 0.5479, 0.3966, 0.8155], ["H", 0.1412, 0.6849, 0.774], ["H", 0.4326, 0.7213, 0.8426]]}, "structure_after_r2scan": {"lattice_angstrom": [[11.424, 0.0, 0.0], [-5.712, 9.894, 0.0], [0.0, 0.0, 28.008]], "sites_fractional": [["W", 0.1378, 0.6112, 0.0599], ["Se", 0.8044, 0.2761, 0.9999], ["Se", 0.8032, 0.2761, 0.1187], ["W", 0.3057, 0.9448, 0.0606], ["Se", 0.9711, 0.6109, 0.0002], ["Se", 0.9708, 0.6103, 0.1196], ["W", 0.1376, 0.1108, 0.06], ["Se", 0.8048, 0.7773, 0.9998], ["Se", 0.8048, 0.7782, 0.12], ["W", 0.3071, 0.4449, 0.0599], ["Se", 0.9709, 0.1093, 0.9999], ["Se", 0.9702, 0.1086, 0.1196], ["W", 0.4719, 0.7771, 0.0601], ["Se", 0.1386, 0.4439, 0.0006], ["Se", 0.138, 0.4434, 0.1187], ["W", 0.4723, 0.277, 0.0598], ["Se", 0.1389, 0.9432, 0.0016], ["Se", 0.1368, 0.9434, 0.1197], ["W", 0.6395, 0.6114, 0.0599], ["Se", 0.3049, 0.2765, 0.0004], ["Se", 0.3057, 0.2773, 0.1194], ["W", 0.8048, 0.9432, 0.0597], ["Se", 0.4738, 0.6124, 0.0002], ["Se", 0.4736, 0.6117, 0.1198], ["W", 0.6376, 0.109, 0.0595], ["Se", 0.3058, 0.7788, 0.0007], ["Se", 0.3053, 0.7775, 0.1194], ["W", 0.8049, 0.4434, 0.0596], ["Se", 0.471, 0.1095, 0.0002], ["Se", 0.4728, 0.1109, 0.1198], ["W", 0.9698, 0.7763, 0.0601], ["Se", 0.6387, 0.4444, 0.0002], ["Se", 0.6388, 0.4442, 0.1195], ["W", 0.9707, 0.2754, 0.0597], ["Se", 0.6379, 0.942, 0.9999], ["Se", 0.639, 0.9434, 0.1197], ["O", 0.2602, 0.6172, 0.6776], ["Hf", 0.1803, 0.0198, 0.741], ["Hf", 0.2153, 0.8098, 0.5831], ["O", 0.8334, 0.1639, 0.7632], ["O", 0.533, 0.7882, 0.8306], ["O", 0.3345, 0.9775, 0.7263], ["O", 0.3118, 0.5246, 0.3028], ["O", 0.8352, 0.8458, 0.582], ["Hf", 0.4083, 0.0646, 0.6561], ["O", 0.4714, 0.1127, 0.3059], ["Hf", 0.9345, 0.2971, 0.4175], ["O", 0.8257, 0.0897, 0.6661], ["O", 0.0752, 0.0073, 0.8047], ["Hf", 0.3602, 0.8139, 0.7091], ["O", 0.0449, 0.221, 0.3868], ["O", 0.179, 0.2025, 0.5098], ["O", 0.4081, 0.5024, 0.649], ["O", 0.1608, 0.4448, 0.5538], ["O", 0.0008, 0.6135, 0.6836], ["Si", 0.8921, 0.2961, 0.2656], ["O", 0.3384, 0.5967, 0.4728], ["Si", 0.9787, 0.8996, 0.6088], ["Si", 0.595, 0.756, 0.4009], ["Hf", 0.1828, 0.3521, 0.3366], ["O", 0.9926, 0.8936, 0.3978], ["Hf", 1.0, 0.5309, 0.3287], ["O", 0.4827, 0.3682, 0.8353], ["Si", 0.2139, 0.8151, 0.4636], ["O", 0.6249, 0.1891, 0.5811], ["O", 0.7976, 0.6148, 0.7175], ["Si", 0.8894, 0.3286, 0.756], ["O", 0.555, 0.9426, 0.7515], ["O", 0.7318, 0.8426, 0.3725], ["Si", 0.7083, 0.7186, 0.5577], ["Hf", 0.0224, 0.179, 0.6639], ["O", 0.5008, 0.1393, 0.4085], ["O", 0.6011, 0.7596, 0.5388], ["Hf", 0.902, 0.0303, 0.7787], ["O", 0.7589, 0.4202, 0.6358], ["O", 0.2504, 0.6217, 0.2303], ["O", 0.0571, 0.3896, 0.4737], ["O", 0.1052, 0.7448, 0.4211], ["O", 0.7397, 0.2437, 0.4492], ["O", 0.1026, 0.4736, 0.3818], ["Si", 0.5037, 0.0961, 0.5425], ["O", 0.0259, 0.0707, 0.7219], ["O", 0.7835, 0.3753, 0.7727], ["Hf", 0.3715, 0.3282, 0.6938], ["O", 0.2369, 0.9546, 0.4838], ["O", 0.0797, 0.8664, 0.5786], ["O", 0.9396, 0.2712, 0.2136], ["O", 0.4056, 0.3785, 0.4663], ["O", 0.8897, 0.4376, 0.2716], ["O", 0.3582, 0.7262, 0.5746], ["O", 0.3065, 0.2199, 0.7646], ["Hf", 0.6777, 0.0895, 0.702], ["O", 0.9538, 0.108, 0.8435], ["Hf", 0.2722, 0.5451, 0.6119], ["O", 0.5036, 0.3635, 0.3796], ["O", 0.2744, 0.2375, 0.316], ["O", 0.0519, 0.8201, 0.7402], ["O", 0.2116, 0.9326, 0.3533], ["Hf", 0.6623, 0.332, 0.4052], ["O", 0.0407, 0.0607, 0.6186], ["O", 0.204, 0.6674, 0.3222], ["O", 0.5917, 0.8439, 0.448], ["O", 0.1765, 0.7145, 0.5107], ["O", 0.3237, 0.4482, 0.7914], ["O", 0.7277, 0.8649, 0.7694], ["O", 0.3832, 0.466, 0.562], ["O", 0.4501, 0.8169, 0.2814], ["Hf", 0.9637, 0.4615, 0.6421], ["O", 0.0685, 0.0112, 0.9016], ["Si", 0.4838, 0.4687, 0.6046], ["O", 0.7619, 0.668, 0.513], ["O", 0.6046, 0.0062, 0.3652], ["O", 0.3815, 0.0095, 0.581], ["Hf", 0.4588, 0.7762, 0.509], ["O", 0.6337, 0.5952, 0.5963], ["Hf", 0.7088, 0.4158, 0.7122], ["Hf", 0.0366, 0.5079, 0.5256], ["Si", 0.7599, 0.5299, 0.4999], ["Hf", 0.6173, 0.04, 0.4331], ["O", 0.0184, 0.3358, 0.3034], ["Si", 0.9498, 0.718, 0.7004], ["Si", 0.7269, 0.3514, 0.5826], ["O", 0.9758, 0.6879, 0.3428], ["O", 0.9513, 0.8177, 0.6586], ["Si", 0.4565, 0.4495, 0.4137], ["Si", 0.0685, 0.8179, 0.3761], ["O", 0.4497, 0.6963, 0.7408], ["Hf", 0.2887, 0.6255, 0.4045], ["O", 0.5151, 0.9587, 0.6637], ["Si", 0.5674, 0.8149, 0.7742], ["O", 0.541, 0.4076, 0.7283], ["O", 0.682, 0.4658, 0.451], ["O", 0.236, 0.6958, 0.7663], ["O", 0.8168, 0.087, 0.4242], ["O", 0.571, 0.6085, 0.4176], ["O", 0.2279, 0.2369, 0.8521], ["O", 0.881, 0.3797, 0.5717], ["Hf", 0.2998, 0.154, 0.4767], ["Hf", 0.2412, 0.513, 0.7441], ["O", 0.4671, 0.3296, 0.6262], ["O", 0.4577, 0.72, 0.3716], ["Hf", 0.2497, 0.3951, 0.5027], ["Si", 0.3156, 0.6652, 0.2847], ["Hf", 0.9134, 0.0055, 0.3805], ["Si", 0.3382, 0.3222, 0.8107], ["O", 0.6844, 0.4256, 0.5441], ["O", 0.8562, 0.3233, 0.6976], ["O", 0.0755, 0.371, 0.6374], ["O", 0.253, 0.1506, 0.4108], ["O", 0.7505, 0.1596, 0.2775], ["O", 0.5313, 0.9897, 0.5107], ["O", 0.3479, 0.8135, 0.4433], ["O", 0.2739, 0.1274, 0.6769], ["Si", 0.0869, 0.095, 0.8534], ["Hf", 0.3523, 0.1249, 0.3576], ["O", 0.952, 0.0437, 0.3126], ["Hf", 0.5671, 0.0149, 0.2993], ["O", 0.9079, 0.5489, 0.4945], ["O", 0.8452, 0.3861, 0.3743], ["O", 0.0474, 0.4188, 0.7657], ["O", 0.2617, 0.8506, 0.6512], ["O", 0.3166, 0.4494, 0.3949], ["O", 0.0979, 0.6046, 0.595], ["O", 0.5852, 0.1997, 0.69], ["O", 0.4726, 0.1894, 0.5095], ["O", 0.2034, 0.3424, 0.7049], ["H", 0.3216, 0.2671, 0.2858], ["H", 0.2686, 0.6943, 0.2086], ["H", 0.0231, 0.3464, 0.2021], ["H", 0.9233, 0.9813, 0.2861], ["H", 0.1449, 0.0167, 0.918], ["H", 0.561, 0.422, 0.8159], ["H", 0.1504, 0.692, 0.7715], ["H", 0.44, 0.7337, 0.8398]]}, "definitions": "The barrier for holes is the channel's valence edge less the insulator's, and that for electrons is the insulator's conduction edge less the channel's. By our own rule, the glass's valence edge passes over one filled level for every 20 anions, which in oxides usually puts it 0.2 to 0.7 eV under the highest, and with nitrogen can put it further. Its conduction edge passes over up to as many empty levels that are spread over fewer than ten atoms.", "run_times": ["r²SCAN and HSE06 on the channel in our DFT code, 2 runs (3 to 12 atoms): 24 to 45 s each on 16 vCPUs (AMD EPYC, Intel Xeon).", "melt, quench and vibrations of the glass with PET-MAD, 6 runs (105 atoms): 1,187 to 1,259 s each on 4 vCPUs (Intel Xeon).", "r²SCAN relaxation of the glass in our DFT code, 6 runs (105 atoms): 178 to 429 s each on 16 vCPUs (AMD EPYC, Intel Xeon).", "levels of the glass in our DFT code, once with HSE06 and twice with dielectric-dependent PBE0, 6 runs (105 atoms): 356 to 573 s each on 16 vCPUs (AMD EPYC, Intel Xeon).", "melt and quench of the film with PET-MAD, 16 runs (138 atoms): 2,014 to 2,903 s each on 4 vCPUs (AMD EPYC).", "relaxation of the sheet on the film with PET-MAD and D3, 16 runs (174 atoms): 457 to 804 s each on 4 vCPUs (AMD EPYC).", "r²SCAN+rVV10 relaxation of the stack in our DFT code, 16 runs (174 atoms): 129 to 276 s each on 16 vCPUs (AMD EPYC, Intel Xeon)."]}